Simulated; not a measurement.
{"formula": "KNa4CuO2Te", "space_group": "P4/mmm", "property": "relaxed structure and formation energy", "method": {"name": "r²SCAN", "program": "dft", "known_error": "On compounds other than oxides and halides in our tests, it missed measured formation enthalpies by 0.06 eV per atom and volumes by 1.6% on average. Its competing phases and elements may have used any of our builds. Put on one zero, their energies agreed within 0.13 meV per atom in nine of ten, but about one magnetic run in fifty ended in another state."}, "notes": ["A learned potential took the relaxation's first steps, and DFT finished it. No distortion of lower symmetry was looked for, except any that an order of spins or orbitals brings, so the crystal may be unstable against one.", "The values with spin–orbit coupling rest on a further run, with no atom moved. All the others leave it out.", "The hull is built from a list of measured and predicted phases of these elements, in the same method. Most of those were relaxed by a learned potential and then loosely by DFT, which in a few left the potential's cell as it was.", "In our tests the cohesive energies of 22 transition metals missed by 0.4 eV per atom on average, and a compound carries its elements' errors in proportion.", "Our list of phases has no other structure of this formula, so none was compared.", "r²SCAN binds monovalent Cu in oxides too weakly against divalent Cu and the metal, by about 0.1 eV for each Cu atom in our test against measurement. So it makes Cu₂O unstable against CuO and Cu, though the real one is stable.", "r²SCAN puts Cu's and Ag's filled d levels too high, so such a compound's gap is typically 0.6 to 1.1 eV too narrow, and can close.", "With spin–orbit coupling a gap in r²SCAN is usually too narrow, so it needn't be nearer the real one than the gap without."], "structure": {"cell": {"a": 4.772, "c": 8.792}, "sites": [["K", "1a", 0, 0, 0], ["Na", "4i", 0, 0.5, 0.2638], ["Cu", "1b", 0, 0, 0.5], ["O", "2g", 0, 0, 0.2977], ["Te", "1c", 0.5, 0.5, 0]], "relaxed_in": "r²SCAN", "before_relaxation": {"source": "a calculated one from the Open Quantum Materials Database", "space_group": "P4/mmm", "cell": {"a": 4.761, "c": 8.845}, "sites": [["K", "1a", 0, 0, 0], ["Na", "4i", 0, 0.5, 0.2647], ["Cu", "1b", 0, 0, 0.5], ["O", "2g", 0, 0, 0.297], ["Te", "1c", 0.5, 0.5, 0]]}}, "values": {"formation_energy_eV_per_atom": -1.204, "energy_above_hull_meV_per_atom": 29, "cohesive_energy_eV_per_atom": 3.09, "band_gap_eV": 1.78, "gap_is_direct": false, "least_direct_gap_eV": 1.97, "density_g_per_cm3": 2.94, "volume_Å3_per_atom": 22.25, "magnetic_order": "none", "formation_energy_with_spin_orbit_eV_per_atom": -1.202, "band_gap_with_spin_orbit_eV": 1.67, "least_direct_gap_with_spin_orbit_eV": 1.89, "dimensions_of_bonding": 3, "is_polar": false, "nearest_neighbours_Å": {"Cu–O": 1.78, "Na–O": 2.4, "K–O": 2.62, "Na–Te": 3.33}, "neighbours": {"K": "2 O at 2.62 Å (180° apart), 8 Na at 3.33 Å and 4 Te at 3.37 Å [KO₂Te₄ octahedron]", "Na": "2 O at 2.40 Å (166° apart), 2 Cu at 3.16 Å, 2 K at 3.33 Å and 2 Te at 3.33 Å", "Cu": "2 O at 1.78 Å (180° apart)", "O": "1 Cu at 1.78 Å, 4 Na at 2.40 Å and 1 K at 2.62 Å [OCuNa₄K octahedron, angles 83 to 97°]", "Te": "8 Na at 3.33 Å and 4 K at 3.37 Å"}, "shortest_distances_of_other_pairs_Å": {"Na–Na": 3.37}, "lowest_mixture_of_other_formulas": [{"formula": "Na3CuO2", "space_group": "P4_2/mnm", "share_of_atoms": 0.667, "formation_energy_eV_per_atom": -1.242, "structure_is_from": "the Materials Project"}, {"formula": "KNaTe", "space_group": "Pnma", "share_of_atoms": 0.333, "formation_energy_eV_per_atom": -1.216, "structure_is_from": "the Materials Project"}], "energy_above_that_mixture_meV_per_atom": 29}, "notes_on_the_results": {"notes": ["Through its 2 O and 2 Te, Na shares edges with 5 Na, and corners with 10 Na (Na–Te/O–Na 92 to 180°). That count leaves out K and Cu.", "The formation energy is relative to bcc K, bcc Na, fcc Cu, O₂ molecules and trigonal Te.", "No moments survive from a start with parallel spins.", "The band gap is indirect, from Z to Γ. The least direct gap lies at Γ."]}, "run_times": {"relaxation_and_ground_state": ["The learned potential PET-MAD, first guess at the structure, which DFT may not use (9 atoms): 10 s on 4 vCPUs (Intel Xeon).", "r²SCAN single point, 3 runs (9 atoms): from 4 s (36 k-points) to 14 s (75 k-points, spin-polarised) on 4 vCPUs (Intel Xeon), summing to 28 s.", "r²SCAN relaxation (9 atoms, 75 k-points, 5 steps): 12 s on 4 vCPUs (Intel Xeon).", "r²SCAN single point with band energies, 2 runs (9 atoms, 75 k-points): 7 s (bands at 13 k-points) and 12 s (bands at 59 k-points) on 4 vCPUs (Intel Xeon).", "r²SCAN+SOC single point with band energies (9 atoms, 36 k-points, bands at 10 k-points): 11 s on 4 vCPUs (Intel Xeon).", "r²SCAN+SOC single point with band energies (9 atoms, 36 k-points, with a search for the band edges over many further k-points): 5 s on 16 vCPUs (Intel Xeon).", "Together these used 6.7 vCPU-minutes."]}}